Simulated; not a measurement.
{"formula": "Ni2MnGeO6", "space_group": "R3", "property": "magnetic ordering temperature, exchange couplings and magnons", "method": {"name": "r²SCAN+U (U = 2.4 eV on Ni and 1.7 eV on Mn) fit to collinear orders' energies, with a classical Monte Carlo", "program": "The DFT code and UppASD 6.0.2", "known_error": "On oxides and fluorides with a U it was mostly too low, and came within a quarter of the measured ordering temperature for 7 of 9 in our first test but only 1 of 11 in a second, where it gave 0.1 to 2 times the measured one, and it was far too high for a ferromagnetic iodide."}, "notes": ["These values belong to the calculated collinear order, which may well not be the real one, and another order would have others.", "The couplings are from the energies of collinear orders, with the relaxed crystal held. 23 runs were made, in cells of up to 20 atoms. The k-meshes have 50 to 100 points.", "In a ferrimagnet the Curie–Weiss temperature describes only the susceptibility far above the transition, and says little about the transition itself.", "The Curie–Weiss temperature is much rougher than an ordering temperature, and can have the wrong sign where couplings compete.", "A coupling's neighbours are the number of such pairs that an atom of its first site has, on average.", "With a U the couplings and magnons may still be too strong. Classical spins order too low, which can hide that in the temperature.", "An element's sites are numbered as they come in the structure.", "The remaining notes are on the crystal's structure and ground state.", "In our tests on oxides, the gap in r²SCAN with a U missed measured ones by 0.5 eV on average, and was about as often too wide as too narrow.", "r²SCAN+U can choose the wrong magnetic order, or give one to a crystal that really has none."], "caution": "The crystal's structure or ground state is in some doubt; see the notes after the results.", "structure": {"cell": {"a": 4.963, "c": 13.244}, "sites": [["Ni", "3a", 0, 0, 0], ["Ni", "3a", 0, 0, 0.4997], ["Mn", "3a", 0, 0, 0.204], ["Ge", "3a", 0, 0, 0.7065], ["O", "9b", 0.0462, 0.3471, 0.7729], ["O", "9b", 0.0485, 0.6997, 0.2742]], "relaxed_in": "r²SCAN+U (U = 2.4 eV on Ni and 1.7 eV on Mn)", "starting_structure": "a calculated one from the Alexandria database"}, "values": {"curie_temperature_K": 95, "mean_field_temperature_K": 145, "curie_weiss_temperature_K": -68, "model_keeps_the_order": true, "magnon_bandwidth_meV": 37, "mean_spins_with_what_they_induce_μB": {"Ni1": 2.0, "Ni2": 2.0, "Mn": 3.0}, "chief_couplings": [{"pair": "Ni1–Mn", "distance_Å": 2.7, "neighbours": 1, "spins": "opposed", "J_meV": -7.76}, {"pair": "Ni1–Mn", "distance_Å": 3.34, "neighbours": 3, "spins": "opposed", "J_meV": -7.92}, {"pair": "Ni1–Mn", "distance_Å": 5.65, "neighbours": 3, "spins": "opposed", "J_meV": -0.53}, {"pair": "Ni1–Mn", "distance_Å": 5.98, "neighbours": 3, "spins": "opposed", "J_meV": 1.67}, {"pair": "Ni2–Mn", "distance_Å": 2.91, "neighbours": 3, "spins": "opposed", "J_meV": -2.73}, {"pair": "Ni2–Mn", "distance_Å": 5.69, "neighbours": 3, "spins": "opposed", "J_meV": 0.21}, {"pair": "Ni2–Mn", "distance_Å": 5.75, "neighbours": 3, "spins": "opposed", "J_meV": 0.34}, {"pair": "Ni1–Ni2", "distance_Å": 3.62, "neighbours": 3, "spins": "parallel", "J_meV": -0.83}, {"pair": "Ni1–Ni2", "distance_Å": 3.62, "neighbours": 3, "spins": "parallel", "J_meV": -0.47}, {"pair": "Mn–Mn", "distance_Å": 4.96, "neighbours": 6, "spins": "parallel", "J_meV": 1.2}, {"pair": "Mn–Mn", "distance_Å": 5.26, "neighbours": 6, "spins": "parallel", "J_meV": 1.5}]}, "ground_state": {"method": "r²SCAN+U", "program": "dft", "energy_above_hull_meV_per_atom": 79, "magnetic_order": "ferrimagnetic", "kind_of_order_is_decided_in_this_method": false}, "notes_on_the_results": {"notes": ["They are fitted to E = −Σ J e·e over pairs of unit vectors, so a positive J favours parallel spins. There are 16 couplings, out to 6.0 Å, which take in those of longer bonds. Of the couplings, 5 are too small to tell from none, and taken as none. The fit has no separate term for one bond within that reach. The fit misses the energies by 0.18 meV per spin, where those energies span 23 meV per spin.", "All of one atom's couplings add up to: Ni1 +24.2, Ni2 +2.62, Mn +50.9 meV. In such a sum each counts as positive where it favours this order. In the model, parallel spins lie 23 meV per spin above this order, with the structure held.", "In the model this order is stable against every small turn, so no spiral, canting or other order lies lower.", "The magnons are from linear spin-wave theory without anisotropy, and the long waves' energy doesn't go as the square of their wavevector, so no stiffness is given for them.", "With the same couplings, quantum spins that all had one S would have mean-field and Curie–Weiss temperatures (S + 1)/S times as large as these classical ones. But the model's moments differ in size, and if the real spins do too, no such factor holds.", "The remaining notes are on the crystal's structure and ground state.", "The magnetic order is undecided, since the lowest states are too close to rank with confidence."]}, "run_times": {"this_property": ["r²SCAN+U single point, 12 runs (spin-polarised): from 13 s (10 atoms, 100 k-points) to 26 s (20 atoms, 50 k-points) on 4 vCPUs (AMD EPYC), summing to 3.7 min.", "r²SCAN+U single point, 11 runs (20 atoms, 60 k-points, spin-polarised): 13 to 21 s each on 16 vCPUs (AMD EPYC), summing to 2.9 min.", "UppASD, classical Heisenberg Monte Carlo temperature scan with the model's ground state and spin waves (3 spins and 31 couplings per cell, supercells of some thousands of spins): 16 s on 16 vCPUs (AMD EPYC).", "Together these used 66 vCPU-minutes."]}}